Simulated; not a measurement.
{"formula": "Sr2FeInO5", "space_group": "Cmc2_1", "property": "electric field gradients and quadrupole couplings", "method": {"name": "r²SCAN+U (U = 2.5 eV on Fe)", "program": "dft", "known_error": "In our tests on 74 crystals, none a known magnet or with a U, 83 quadrupole couplings lay typically 10% from the measured ones, but small ones can be far off, and in four salts with nearly degenerate d orbitals Fe's Mössbauer splittings were mostly 1.6 to 3 times too large."}, "notes": ["The gradients are for atoms at rest. Vzz is the tensor's principal value of largest size. A coupling is the size of eQVzz/h, for the isotope's tabulated quadrupole moment Q (Stone, IAEA, INDC(NDS)-0833, 2021). A site's number counts its element's sites in the structure's order.", "Spin–orbit coupling is left out, which can move the gradients at and beside In. In our tests it moved some heavy elements' by next to nothing, and Bi's in Bi₂Se₃ by over half.", "The gradients are those of the magnetic state, whose order, uneven filling of the orbitals or slight distortion can give a site a gradient or an asymmetry that the structure's symmetry forbids. Where it makes a site's atoms differ, the largest is given. An NQR line leaves out the hyperfine field of that order, which would split it.", "The remaining notes are on the crystal's structure and ground state.", "In our tests on oxides, the gap in r²SCAN with a U missed measured ones by 0.5 eV on average, and was about as often too wide as too narrow.", "r²SCAN+U can choose the wrong magnetic order, or give one to a crystal that really has none."], "caution": "Some of these results are doubtful; see the notes after them.", "values": {"sites": {"Sr1": {"Vzz_1e21_V_per_m2": -7.73, "asymmetry": 0.01, "isotope": "87Sr", "quadrupole_coupling_size_MHz": 57.0, "highest_NQR_line_MHz": 9.5}, "Sr2": {"Vzz_1e21_V_per_m2": -7.96, "asymmetry": 0.25, "isotope": "87Sr", "quadrupole_coupling_size_MHz": 58.7, "highest_NQR_line_MHz": 9.73}, "Fe": {"Vzz_1e21_V_per_m2": 3.85, "asymmetry": 0.04}, "In": {"Vzz_1e21_V_per_m2": 9.69, "asymmetry": 0.91, "Vzz_axis": "towards a neighbouring O", "isotope": "115In", "quadrupole_coupling_size_MHz": 181, "highest_NQR_line_MHz": 28.0}, "O1": {"Vzz_1e21_V_per_m2": -2.61, "asymmetry": 0.71, "isotope": "17O", "quadrupole_coupling_size_MHz": 1.62, "highest_NQR_line_MHz": 0.448}, "O2": {"Vzz_1e21_V_per_m2": -5.57, "asymmetry": 0.94, "isotope": "17O", "quadrupole_coupling_size_MHz": 3.45, "highest_NQR_line_MHz": 0.922}, "O3": {"Vzz_1e21_V_per_m2": 5.8, "asymmetry": 0.86, "isotope": "17O", "quadrupole_coupling_size_MHz": 3.59, "highest_NQR_line_MHz": 0.972}, "O4": {"Vzz_1e21_V_per_m2": 5.68, "asymmetry": 0.33, "isotope": "17O", "quadrupole_coupling_size_MHz": 3.52, "highest_NQR_line_MHz": 1.03}, "O5": {"Vzz_1e21_V_per_m2": 3.64, "asymmetry": 0.29, "isotope": "17O", "quadrupole_coupling_size_MHz": 2.25, "highest_NQR_line_MHz": 0.665}}}, "structure": {"cell": {"a": 3.328, "b": 14.189, "c": 10.471}, "sites": [["Sr", "4a", 0, 0.1179, 0], ["Sr", "4a", 0, 0.1328, 0.4223], ["Fe", "4a", 0, 0.4925, 0.2351], ["In", "4a", 0, 0.2168, 0.703], ["O", "4a", 0, 0.0544, 0.6729], ["O", "4a", 0, 0.286, 0.0661], ["O", "4a", 0, 0.2976, 0.3367], ["O", "4a", 0, 0.3752, 0.6983], ["O", "4a", 0, 0.4998, 0.9128]], "relaxed_in": "r²SCAN+U (U = 2.5 eV on Fe)", "starting_structure": "a calculated one from the Alexandria database"}, "ground_state": {"method": "r²SCAN+U", "program": "dft", "energy_above_hull_meV_per_atom": 42, "magnetic_order": "antiferromagnetic"}, "notes_on_the_results": {"notes": ["By Löwdin's projections, In's p orbital along the axis of Vzz holds 0.40 electrons, and the two across it 0.41 each on average. These counts move charge from anions to cations, so they compare only between sites with like neighbours, and to about 0.03 electron. In our tests an imbalance of under 0.2 electron followed the gradient poorly.", "Where the asymmetry is near 1, Vzz's sign and axis say little.", "The remaining notes are on the crystal's structure and ground state.", "The crystal's relaxation moved far from the starting structure."]}, "run_times": {"this_property": ["r²SCAN+U single point with electric field gradients (36 atoms, 90 k-points, spin-polarised): 59 s on 16 vCPUs (AMD EPYC).", "r²SCAN+U single point (36 atoms, 90 k-points, spin-polarised): 90 s on 16 vCPUs (AMD EPYC).", "Together these used 40 vCPU-minutes."]}}